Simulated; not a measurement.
{"formula": "LaUO4", "space_group": "R-3m", "property": "refractive index and optical absorption", "method": {"name": "r²SCAN+U by independent particles, moved to HSE06's gap, without excitons, local fields, phonons or spin–orbit coupling", "program": "dft", "known_error": "We have no test on magnets, and in our tests on 54 other crystals with direct gaps over 1.2 eV, it missed the refractive index measured below the gap by 3% on average."}, "notes": ["Spin–orbit coupling, which is left out, splits a partly filled f shell, and may change the gap and this spectrum markedly.", "The onsets share the error of HSE06's gap. We have no test on such magnets, and in our tests on four magnetic dioxides of actinides HSE06 missed the measured gap by 0.3 eV on average.", "The remaining notes are on the crystal's structure and ground state.", "The ground state's moments on uranium are the spins alone, without the orbital moments that spin–orbit coupling brings. The real moments on uranium, and their order, may be quite different, or they may vanish.", "An order of f orbitals can distort a crystal far more here than it really does.", "In our tests on UO₂, CeO₂ and CeF₃, the gap in r²SCAN+U was about 1 to 3 eV too narrow (against the measured gaps in Chen and Kaltsoyannis, J. Phys. Chem. C 126, 11426, 2022; Lukens et al., Chemical Science, 2023; and Itoh et al., Journal of Luminescence, 2009).", "With spin–orbit coupling a gap in r²SCAN+U is usually too narrow, so it needn't be nearer the real one than the gap without.", "r²SCAN+U can choose the wrong magnetic order, or give one to a crystal that really has none."], "caution": "Some of these results are doubtful; see the notes after them.", "structure": {"cell": {"a": 3.953, "c": 18.675}, "sites": [["La", "3a", 0, 0, 0], ["U", "3b", 0, 0, 0.5], ["O", "6c", 0, 0, 0.1351], ["O", "6c", 0, 0, 0.3859]], "relaxed_in": "r²SCAN+U (U = 1 eV on uranium)", "starting_structure": "a calculated one from the Materials Project"}, "values": {"refractive_index_at_long_wavelengths": 2.18, "electronic_permittivity": 4.77, "refractive_index_at_589_nm": 2.25, "refractive_index_at_589_nm_by_polarisation": {"across c": 2.24, "along c": 2.27}, "birefringence_at_long_wavelengths": 0.119, "birefringence_at_589_nm": 0.137, "abbe_number": 22, "onset_of_direct_absorption_at_1_per_μm_eV": 3.02, "onset_above_band_gap_eV": 0.19, "onset_of_direct_absorption_at_10_per_μm_eV": 4.64, "direct_absorption_at_589_nm_per_μm": 0, "efficiency_of_an_ideal_solar_cell_0.5_μm_thick_by_direct_absorption_percent": 3.6}, "ground_state": {"method": "r²SCAN+U", "program": "dft", "energy_above_hull_meV_per_atom": 0, "magnetic_order": "antiferromagnetic"}, "notes_on_the_results": {"notes": ["Every transition is moved up by 1.37 eV, which makes the least direct gap 2.95 eV, as in HSE06. The band gap in HSE06 is 2.83 eV, and without phonons nothing is absorbed between the two.", "The transition across r²SCAN+U's least direct gap is forbidden or nearly so: its Kane energy 2|p|²/m is under 0.01 eV. No transition at that point up to 3.0 eV higher has a mean Kane energy of 1 eV.", "Some polarisation reaches 1 per μm at 2.98 eV, and at 4.75 eV all of them do, a spread of 1.77 eV. By axis, it is first reached at 3.00 eV across c and 4.59 eV along c. In between, the strongest absorption falls back to 1.0 per μm, at 4.51 eV.", "Up to 10 eV, the mean ε₂, smoothed by 0.1 eV, has peaks of 0.51 at 3.2 eV, 0.62 at 3.9 eV, 4.0 at 6.0 eV and 4.6 at 9.2 eV.", "Sunlight (AM1.5G) offers 2.9 mA/cm² above the band gap of 2.83 eV, of which a film 500 nm thick on a mirror, with no reflection at its front, absorbs 1.6 by direct transitions. With only the radiative loss of a perfect absorber with that gap, a film's efficiency would be 3.6%.", "In a magnet one shift for all transitions is crude, and those within an ion's own shell, which colour many such crystals, are missing. Its magnetic order, with its orbitals, has less symmetry than the given structure, and so adds to any difference between polarisations. Domains, or warmth, would average that part out. With uranium, spin–orbit coupling could lower the edge by anything from almost nothing to about 1.2 eV, and no value from this spectrum is corrected for that. If p, d or f levels of uranium form a band edge, spin–orbit coupling mixes them, which can brighten a weak or forbidden transition, though not one that parity forbids, and can shrink the spread between polarisations. r²SCAN+U misplaces the f levels of La and uranium, so the transitions from or to them are unreliable.", "The order of its spins splits polarisations that the given structure makes alike, so the spread of the onsets is unsure, and the birefringence may owe something to that order.", "The remaining notes are on the crystal's structure and ground state.", "Learned potentials relaxed some other structures of this formula and put them higher, and DFT didn't calculate them, so one may still be lower.", "An order of the f orbitals strains the crystal by up to 2.4% and shifts atoms by up to 0.03 Å, which is averaged out in the structure that is given."]}, "run_times": {"this_property": ["HSE06 single point, 2 runs (12 atoms, 48 k-points, spin-polarised): 7.4 to 10 min each on 16 vCPUs (Intel Xeon).", "PBEsol+U single point, 2 runs (12 atoms, 16 k-points, spin-polarised): 13 to 38 s each on 4 vCPUs (Intel Xeon).", "PBEsol+U search for the lowest filling of the orbitals (12 atoms, 16 k-points, spin-polarised, light settings): 90 s on 4 vCPUs (Intel Xeon).", "r²SCAN+U single point with independent-particle optics, 2 runs (12 atoms, 256 k-points, spin-polarised): 2.8 min (1 k-point for the optics, 66 empty bands) and 41 min (85 empty bands, k·p interpolation between the k-points) on 16 vCPUs (Intel Xeon).", "Together these used 17 vCPU-hours."]}}